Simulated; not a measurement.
{"formula": "Hf2ZrNi4Bi2Sb2", "space_group": "I-42m", "property": "band gap", "method": {"name": "HSE06, without phonons or spin–orbit coupling, but for the values that name the coupling", "program": "dft", "known_error": "In our tests on eight compounds of Cr, Fe, Co or Ni without moments, HSE06's gap was always wider than the measured one, by 0.5 to 2.3 eV, about as much as it lay above plain r²SCAN's."}, "notes": ["HSE06's band edges were sought on its k-mesh, at points where the ground state's bands lie at or near their edges, and where its own levels pointed to a narrower gap. So a place that symmetry doesn't fix is usually taken from those bands, and is only rough.", "The change that spin–orbit coupling makes to the gap is from HSE06 made self-consistent with it.", "Coordinates of k are in the reciprocal axes of the conventional cell."], "values": {"band_gap_eV": 0.6, "gap_type": "indirect", "valence_top_at": "zone-boundary point k = (0.5, 0.5, 0)", "conduction_bottom_at": "zone-boundary point k = (0, 0, 1)", "least_direct_gap_eV": 1.21, "least_direct_gap_at": "near k = (0.05, 0.05, 0)", "band_gap_with_spin_orbit_eV": 0.61, "least_direct_gap_with_spin_orbit_eV": 1.17}, "structure": {"cell": {"a": 6.101, "c": 12.155}, "sites": [["Hf", "4d", 0, 0.5, 0.25], ["Zr", "2a", 0, 0, 0], ["Ni", "8i", 0.2383, 0.2383, 0.1342], ["Bi", "4c", 0, 0.5, 0], ["Sb", "4e", 0, 0, 0.2621]], "relaxed_in": "r²SCAN", "starting_structure": "a calculated one from the Open Quantum Materials Database"}, "ground_state": {"method": "r²SCAN", "program": "dft", "energy_above_hull_meV_per_atom": 0, "band_gap_eV": 0.59, "band_gap_with_spin_orbit_eV": 0.59, "magnetic_order": "none"}, "run_times": {"this_property": ["HSE06 single point with band energies, 2 runs (11 atoms): 26 s (16 k-points, bands at 1 k-point) and 97 s (75 k-points, bands at 8 k-points) on 16 vCPUs (AMD EPYC).", "HSE06+SOC single point with band energies (11 atoms, 16 k-points, bands at 1 k-point): 4.0 min on 16 vCPUs (AMD EPYC).", "Together these used 97 vCPU-minutes."]}}